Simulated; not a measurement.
{"fragment": "HCl", "formula": "HCl", "covered_by": "Cl*, 10 in the cell, or 9.0 a nm²", "face": "Mo(321)", "about": "Part of a network of reactions for the thermal atomic layer deposition of Mo on itself. The slab was cut from the crystal at rev-vdW-DF2's lattice (a = 3.149 Å), and is 8.2 Å thick, with its lowest 45% of atoms held. It has narrow (110) terraces, between close-packed steps. In rev-vdW-DF2's tests of this slab with Cl, CO and an adatom, a finer k-mesh than the energies' moved an energy of adsorption by up to 0.02 eV (0.9%), a wider cell (where the site was the same) by 0.010 eV (0.5%), and more held layers by 0.007 eV (0.4%), where the percentages are of those energies' mean size.", "method": "Plane-wave PAW DFT in our DFT code. rev-vdW-DF2 made the structures and vibrations, from starts that learned potentials proposed, and r²SCAN+rVV10, optB88-vdW and RPBE are single points on those structures. optB88-vdW is close kin to rev-vdW-DF2, so their agreement shows little. RPBE has no dispersion, so it binds large fragments too weakly, to the slab and to each other. A star marks what is adsorbed. Energies are electronic, with no zero-point energy unless they say so. PET-MAD ran with D3 dispersion. The slab is Mo66, with its lowest 30 atoms held, in a cell of 1.11 nm² by 25 Å, with a dipole correction. Its k-mesh is 2×2 shifted for structures and 3×3 for energies, which are extrapolated from a Gaussian smearing of 0.2 eV. Each energy had a search for lower electronic states. rev-vdW-DF2's also tested for a magnet, and the other methods have spin only where it found one. In a bond or a structure the slab's atoms are marked (s) and the layer's (l), and z is from the slab's highest atom under the layer alone. Atoms count as bonded within 1.22 times the sum of their covalent radii plus 0.1 Å, and hollows of different stacking aren't told apart. Wavenumbers are with the slab held still, so by the reduced mass the stretch of a bond to one of its atoms is too low, by up to about half where that atom is much the lighter. The layer is held still too, so the stretch of a heavy atom's bond to one of its light atoms can be several times too low. The layer's copies are spectators, and whatever the equation names is added to them. Every structure has that same count, which stay whole on the slab but are arranged anew, and its energy is taken against the layer alone, as its own search arranged it, which needn't be the lowest way. What is added can squeeze the spectators into the rest of a small cell, which can cost more than on a wide face at this coverage. Only a metal atom that is added, bare or in a complex, may bond to spectators, and not if one of its ligands is their like. Any other bond to one counts as another species, and so as another step. Whether such a layer would form, or last at a process's temperature, isn't tested here.", "the_layer_alone_in_rev-vdW-DF2": {"copies_by_their_bonds": {"Cl to 3 Mo": 6, "Cl to 2 Mo": 4}}, "known_errors": ["Against 9 binding energies of H, O and small molecules on Ru, Rh and Ir, derived from measurements, the mean absolute error was 0.33 eV (29% of the mean size) in rev-vdW-DF2, 0.49 (43%) in r²SCAN+rVV10, 0.33 (29%) in optB88-vdW and 0.29 (25%) in RPBE. In rev-vdW-DF2, all of them were too strong. RPBE's error is mostly that of NH₃ and two alkanes, which it binds too weakly or not at all. In rev-vdW-DF2, 7 differences between them of over 0.2 eV (0.61 on average) were 25% off, and 100% had the right sign. So rev-vdW-DF2 missed our pass mark (0.2 eV and 25%, with differences under 50% off and 85% right in sign). Trends between faces are barely tested. No measured case had a halogen, a precursor or a large ligand, or was on Mo or a compound.", "That check is of clean faces. Among spectators only two values were checked, water's binding among O on Ru and CO's barrier to burning among O on Rh (with 0.44 of a layer, against the measured 0.5), and the mean absolute error was 0.18 eV (20% of the mean size) in rev-vdW-DF2, 0.33 (37%) in r²SCAN+rVV10, 0.18 (21%) in optB88-vdW and 0.27 (30%) in RPBE. These are too few for a pass.", "A lower arrangement may exist. A fragment that is no step's reactant has seldom had such a start.", "Of 161 random states and tops on covered faces, a search twice as long from another seed found one lower by over 0.1 eV for 29 (18%), by 1.12 eV at most, and only a higher one for 25. It found one for 1 of the 2 that had none.", "In 14 random cases with no spin in the narrower cells, VASP's r²SCAN+rVV10 gave the saddles' heights over their two ends within 0.008 eV of this program's on average (1.0% of their mean size), and 0.04 eV at worst."], "search": "The learned potential PET-MAD relaxed 56 starts, and then 32 changes to the lowest. One more had DFT's state on the clean face, held while the spectators settled. Some were set aside, as it broke up (10 starts); it bonded to a spectator (7 starts). Another learned potential relaxed the lowest again. DFT relaxed 6 of the proposed structures.", "reaction": "HCl(g) → HCl*", "its_energy_eV": {"covered": {"rev-vdW-DF2": -0.21, "r²SCAN+rVV10": -0.23, "optB88-vdW": -0.26, "RPBE": 0.06, "range": "0.32 eV, 168% of their mean size (0.05 eV without RPBE)", "signs": "differ, but only by RPBE's"}, "clean": {"rev-vdW-DF2": -0.41, "r²SCAN+rVV10": -0.52, "optB88-vdW": -0.41, "RPBE": 0.03}}, "rise_from_the_clean_face_eV": {"rev-vdW-DF2": 0.2, "r²SCAN+rVV10": 0.29, "optB88-vdW": 0.16, "RPBE": 0.03, "range": "0.26 eV, 153% of their mean size (0.13 eV without RPBE)", "signs": "too near zero to tell"}, "in_rev-vdW-DF2": {"bonded": "it lies clear of the slab", "bonded_on_the_clean_face": "Cl to 2 Mo", "bonds_to_the_slab_Å": "none, and the nearest contact is 3.80 Å", "own_bonds_Å": {"Cl1–H2": 1.3}, "bader_charge_e": -0.02, "bader_charges_e": {"Cl1": -0.3, "H2": 0.29}, "work_function_eV": {"the_layer_alone": 5.02, "with_it": 5.25}, "wavenumbers_cm-1": "35 39 59 254 283 2717", "to_the_nearest_spectators_Å": ["H2–Cl(l) 2.47", "Cl1–Cl(l) 3.61", "Cl1–Cl(l) 3.75"], "structure_Å": "Cl1 0.00 0.00 3.95; H2 0.69 0.89 3.29; Cl(l) 1.90 2.39 1.74; Cl(l) -0.59 -1.30 0.63; Cl(l) -1.48 2.45 1.51"}, "notes": ["HCl* is bound differently on the clean face (Cl to 2 Mo), so the two faces' values are of unlike states."], "doubts": ["Some of these results are doubtful; see the notes after them."], "notes_on_the_results": {"doubts": ["In rev-vdW-DF2 3 of 4 starts of HCl* on the clean face didn't stay as they were. The lowest of those became Cl* + H*, 2.75 eV below the given state, which may be short-lived."]}, "run_times": ["a search for a fragment's layers with the learned potential PET-MAD (84 atoms): 1,745 s on 16 vCPUs (AMD EPYC).", "anneals by molecular dynamics, and relaxations with a learned potential, and not DFT (76 atoms): 95 s on one shared H100.", "relaxations with a learned potential, and not DFT, 2 runs (76 to 78 atoms): 2 s each on one shared H100.", "rev-vdW-DF2 relaxation of a slab in our DFT code, 10 runs (76 to 78 atoms): 71 to 394 s each on 16 vCPUs (AMD EPYC, Intel Xeon).", "rev-vdW-DF2 single point on a slab in our DFT code, with a search for lower electronic states, 3 runs (76 to 78 atoms): 38 to 491 s each on 16 vCPUs (AMD EPYC).", "a search for a fragment's poses with the learned potential PET-MAD (68 atoms): 161 s on 16 vCPUs (AMD EPYC).", "a search for a fragment's poses among spectators with the learned potential PET-MAD (78 atoms): 293 s on 16 vCPUs (Intel Xeon).", "a search for spectators' places around a held fragment with the learned potential PET-MAD (78 atoms): 170 s on 16 vCPUs (Intel Xeon).", "r²SCAN+rVV10 single point on a slab in our DFT code, with a search for lower electronic states, 2 runs (76 to 78 atoms): 248 to 351 s each on 16 vCPUs (AMD EPYC, Intel Xeon).", "optB88-vdW single point on a slab in our DFT code, with a search for lower electronic states, 2 runs (76 to 78 atoms): 70 to 103 s each on 16 vCPUs (AMD EPYC, Intel Xeon).", "RPBE single point on a slab in our DFT code, with a search for lower electronic states, 2 runs (76 to 78 atoms): 54 to 139 s each on 16 vCPUs (AMD EPYC, Intel Xeon).", "rev-vdW-DF2 force constants of an adsorbate by finite differences in our DFT code (78 atoms): 211 s on 16 vCPUs (AMD EPYC)."]}